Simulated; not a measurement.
{"formula": "Cu2Zn0.5Fe0.5GeSe4", "space_group": "I-42m", "property": "random alloy", "of": {"alloy": "Cu2Zn1-xFexGeSe4", "x": 0.5}, "method": {"name": "r²SCAN on a special quasirandom cell of 128 atoms, at 0 K and without the entropy of mixing; the gap is HSE06's without spin–orbit coupling, from that cell's highest filled level to its lowest empty one", "program": "The DFT code, and icet 4.0 for the arrangement", "known_error": "We have no test on such alloys, and in our tests on seven alloys with a gap and no moments, whose interaction parameters were between 0 and 0.25 eV, those lay 0.03 eV from measured or fitted values on average, usually above."}, "notes": ["In our tests two codes' mixing energies differed by up to 1.3 meV per atom, which here would be 0.04 eV in the interaction parameter.", "Without a U, r²SCAN's gap in a compound with moments on an open d shell can be several times too narrow, or missing.", "r²SCAN can choose the wrong magnetic order for an end member, or give one to a crystal that really has none.", "The distances are means over each shared site's 4 nearest atoms."], "structure": {"cell": {"a": 5.591, "c": 11.103}, "sites": [["Cu", "4d", 0, 0.5, 0.25], [{"Zn": 0.5, "Fe": 0.5}, "2a", 0, 0, 0], ["Ge", "2b", 0, 0, 0.5], ["Se", "8i", 0.2469, 0.2469, 0.3716]], "relaxed_in": "r²SCAN", "starting_structure": "one between the relaxed Cu2ZnGeSe4 and Cu2FeGeSe4, both begun in the structure of Cu2ZnGeSe4, which is a calculated one from the Materials Project"}, "values": {"band_gap_eV": null, "mixing_energy_meV_per_atom": -0.3, "interaction_parameter_eV_per_shared_site": -0.011, "formation_energy_eV_per_atom": -0.381, "net_spin_moment_μB_per_atom": 0.0, "mean_sizes_of_spin_moments_in_atomic_spheres_μB": {"Fe": 3.27}, "density_g_per_cm3": 5.51, "volume_Å3_per_atom": 21.69, "volume_above_vegards_law_percent": -0.1, "mean_nearest_neighbour_distances_Å": {"Zn–Se": 2.47, "Fe–Se": 2.44}}, "ground_state": {"method": "r²SCAN", "program": "dft", "energy_above_hull_meV_per_atom": 10}, "notes_on_the_results": {"notes": ["Its gap in HSE06 has no value. The magnetic cell is over our size limit for HSE06, of about 1370 valence electrons.", "Among measured and predicted phases the hull is of Cu5Ge2Se7 (C2), CuFe2Se3 (C2/m), ZnSe (F-43m), GeSe2 (P2_1/c) and Ge, and lies 10 meV per atom below the end members in this structure, from which the mixing energy is taken.", "The cell's spins were started in the antiferromagnetic order that was found for Cu2FeGeSe4. No other start was tried, so a lower state may exist, and a real alloy's spins may be disordered. The mixing energy is taken from each end member's own lowest state, which for Cu2ZnGeSe4 has no moments.", "The structure is the supercell's average, in Cu2ZnGeSe4's symmetry, and the atoms lie up to 0.03 Å from its sites. A learned potential took the relaxation's first steps, and DFT finished it.", "The formation energy is relative to fcc Cu, ferromagnetic bcc Fe, hcp Zn, diamond Ge and trigonal Se."]}, "run_times": {"this_property": ["r²SCAN single point, 5 runs (8 atoms): from 7 s (200 k-points, light settings) to 16 s (200 k-points, spin-polarised, light settings) on 4 vCPUs, summing to 62 s.", "r²SCAN relaxation (8 atoms, 245 k-points, 4 steps): 13 s on 4 vCPUs (AMD EPYC).", "r²SCAN single point with band energies, 3 runs (8 atoms, 245 k-points): from 11 s (bands at 3 k-points) to 26 s (bands at 114 k-points) on 4 vCPUs (AMD EPYC), summing to 50 s.", "The learned potential PET-OMat, first guess at the structure, which DFT may not use (8 atoms): 8 s on 4 vCPUs (AMD EPYC).", "r²SCAN single point, 6 runs: from 12 s (8 atoms, 200 k-points, light settings) to 48 s (8 atoms, 600 k-points, spin-polarised) on 4 vCPUs (AMD EPYC), summing to 2.6 min.", "r²SCAN single point, 4 runs (16 atoms, spin-polarised): from 21 s (128 k-points, light settings) to 51 s (300 k-points) on 16 vCPUs (AMD EPYC), summing to 2.5 min.", "r²SCAN single point (128 atoms, 48 k-points, spin-polarised): 22 min on 32 vCPUs (Intel Xeon).", "r²SCAN relaxation (8 atoms, 245 k-points, spin-polarised, 5 steps): 13 s on 16 vCPUs (AMD EPYC).", "r²SCAN relaxation (128 atoms, 3×3×3 k-mesh, spin-polarised, 4 steps): 13 min on 32 vCPUs (Intel Xeon).", "r²SCAN single point with band energies, 2 runs (16 atoms, 300 k-points, spin-polarised): 80 s (bands at 58 k-points) and 1.7 min (bands at 142 k-points) on 16 vCPUs (AMD EPYC).", "r²SCAN single point with band energies, 3 runs (128 atoms, 48 k-points, spin-polarised): from 26 min (bands at 8 k-points) to 40 min (bands at 48 k-points) on 32 vCPUs (Intel Xeon), summing to 97 min.", "The learned potential PET-OMat, relaxations of the shaken end members, with the choice of their supercell (128 atoms): 38 s on 4 vCPUs (Intel Xeon).", "icet and the learned potential PET-OMat, search for a special quasirandom structure, and its relaxation to start DFT from (128 atoms): 26 s on 4 vCPUs (AMD EPYC).", "Together these used 72 vCPU-hours.", "Its runs, timed or not, include those on its pure end members."]}}